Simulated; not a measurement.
{"formula": "V2MoO8", "space_group": "C2/m", "property": "refractive index and optical absorption", "method": {"name": "r²SCAN by independent particles, moved to HSE06's gap, without excitons, local fields, phonons or spin–orbit coupling", "program": "dft", "known_error": "In our tests on 54 crystals with direct gaps over 1.2 eV, it missed the refractive index measured below the gap by 3% on average, while Abbe numbers were about a quarter too high, and absorption near the edge was often only half the measured."}, "notes": ["Coordinates of k are in the reciprocal axes of the conventional cell.", "The remaining notes are on the crystal's structure and ground state.", "A real form can lie above another if it is made at high pressure or temperature. DFT can also misrank two forms, as r²SCAN puts rutile above anatase, and hcp Co above bcc."], "caution": "Some of these results are doubtful; see the notes after them.", "values": {"refractive_index_at_long_wavelengths": 2.68, "electronic_permittivity": 7.18, "refractive_index_at_589_nm": 3.04, "refractive_index_at_589_nm_by_polarisation": {"at 20° from c": 2.95, "at 21° from a": 3.01, "along b": 3.19}, "birefringence_at_long_wavelengths": 0.121, "birefringence_at_589_nm": 0.248, "abbe_number": null, "onset_of_direct_absorption_at_1_per_μm_eV": 1.87, "onset_above_band_gap_eV": 1.04, "onset_of_direct_absorption_at_10_per_μm_eV": 2.66, "direct_absorption_at_589_nm_per_μm": 4.7, "efficiency_of_an_ideal_solar_cell_0.5_μm_thick_by_direct_absorption_percent": 8.5}, "structure": {"cell": {"a": 19.188, "b": 3.71, "c": 3.857, "beta": 90.21}, "sites": [["V", "4i", 0.1896, 0, 0.091], ["Mo", "2a", 0, 0, 0], ["O", "2b", 0, 0.5, 0], ["O", "2c", 0, 0, 0.5], ["O", "4i", 0.0987, 0, 0.0045], ["O", "4i", 0.189, 0, 0.5026], ["O", "4i", 0.2913, 0, 0.9935]], "relaxed_in": "r²SCAN", "starting_structure": "a calculated one from the Materials Project"}, "ground_state": {"method": "r²SCAN", "program": "dft", "energy_above_hull_meV_per_atom": 72, "magnetic_order": "none"}, "notes_on_the_results": {"notes": ["Every transition is moved up by 0.73 eV, which makes the least direct gap 1.81 eV, as in HSE06. The band gap in HSE06 is 0.83 eV, and without phonons nothing is absorbed between the two.", "The transition across r²SCAN's least direct gap, at the zone-boundary point k = (1, 0, 0), is weak: its Kane energy 2|p|²/m is 0.01 eV, as a mean over polarisations. The first transition at that point whose mean Kane energy is 1 eV or more lies 0.08 eV higher.", "Some polarisation reaches 1 per μm at 1.85 eV, and at 2.66 eV all of them do, a spread of 0.81 eV.", "Up to 9 eV, the mean ε₂, smoothed, has peaks of 13 at 3.7 eV, 9.6 at 4.6 eV and 5.4 at 7.9 eV.", "Light of 589 nm lies above the direct gap, so the index there is the real part of a complex one, which we haven't tested and which can change fast with the wavelength. The mean index doesn't rise from 656 nm to 486, where it is 3.18 and 3.13, so it has no Abbe number.", "Sunlight (AM1.5G) offers 52.9 mA/cm² above the band gap of 0.83 eV, of which a film 500 nm thick on a mirror, with no reflection at its front, absorbs 17.9. With only the radiative loss of a perfect absorber with that gap, a film's efficiency would be 8.5%. That counts only direct absorption. With so indirect a gap a real film also absorbs with a phonon's help, as silicon does, and could be far more efficient.", "The onsets share the error of HSE06's gap. In our tests on 27 semiconductors to which it gave under 1 eV, HSE06 missed the measured gap by 0.2 eV on average.", "The remaining notes are on the crystal's structure and ground state.", "Another structure of this formula, one from the Materials Project in space group Cm, lies 48 meV per atom below the crystal.", "In r²SCAN, a gap as narrow as this crystal's is often half the real one, or less."]}, "run_times": {"this_property": ["HSE06 single point with band energies (11 atoms, 100 k-points, bands at 1 k-point): 50 s on 16 vCPUs (AMD EPYC).", "HSE06 single point (11 atoms, 100 k-points): 44 s on 16 vCPUs (AMD EPYC).", "r²SCAN single point with independent-particle optics, 2 runs (11 atoms, 240 k-points): 24 s (1 k-point for the optics, 30 empty bands) and 16 min (47 empty bands) on 4 vCPUs (Intel Xeon).", "Together these used 92 vCPU-minutes."]}}